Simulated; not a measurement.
{"material": "amorphous Bi₁₀Te₉₀ oxide", "family": "optical oxide films and glasses", "design": {"base": "Te", "second": "Bi", "second_percent": 10, "third": null, "third_percent": 0, "fourth": null, "fourth_percent": 0}, "nominal_atomic_percent": {"Bi": 3.39, "O": 66.1, "Te": 30.51}, "method": "One cell of this glass, which learned potentials quenched from the melt and DFT then relaxed. One cell's values scatter about the glass's. Springs kept the hot anions from pairing. So fast a quench leaves more disorder than a real glass has, and the composition may really crystallise or unmix. VASP then calculated the cells in r²SCAN+rVV10 at one k-point, without spin. A cell counts as relaxed if no force is over 0.15 eV/Å. A learned potential proposes how the ions follow a strain or a field, and directions in which it slides are pinned. That can leave one cell's modulus a fifth too high. The moduli are Voigt's averages, an upper bound. Neighbours are counted within 1.32 times the cation's usual distance to its three nearest anions, and their means are over the cations. The mean bond length averages each kind of bond's median. The formation energy is from the elements' crystals and molecules, whose runs had their own cutoff and k-meshes, with no correction. The electrons' responses are plain r²SCAN's. The spectrum is of independent electrons on a finer mesh, with the empty bands raised by HSE06's shift. Tauc's line is fitted where α is 30,000 to 200,000 per cm, and no gap is given where it ends well below the cells' lowest transitions. The index is at 633 nm, from ε∞ in a finite field, with that spectrum's dispersion.", "check_against_measurements": {"summary": "Against measurements on dense films and bulk glasses of oxides and oxynitrides, this method's mean error, and its root-mean-square error in a change, were: density 1% low and 5% (45 cases); Young's modulus 18% low and 21% (29 cases); index 1% high and 3% (34 cases); dielectric constant κ 3% low and 37% (76 cases); Tauc gap 13% low and 23% (31 cases, and 1 with no value). Over amorphous materials of all sorts, they were 1% high and 2% for 50 bond lengths, and 1% high and 13% for 53 coordination numbers. No formation energy or thermal conductivity was compared.", "properties": {"density": {"bar": "met", "least_change_taken_as_resolved": "12%"}, "Young's modulus": {"bar": "missed, with an error in a change of 21% (23% among films), against a bar of 11% and 64% for predicting no change", "least_change_taken_as_resolved": "26%"}, "refractive index": {"bar": "missed, with an error in a change of 4.1% among films, against a bar of 3.5% and 19% for predicting no change", "least_change_taken_as_resolved": "7%"}, "dielectric constant κ": {"bar": "missed, with an error in a change of 37% (45% among films), against a bar of 15% and 90% for predicting no change", "least_change_taken_as_resolved": "57%"}, "Tauc gap": {"bar": "missed, with an error in a change of 23%, against a bar of 9% and 39% for predicting no change", "least_change_taken_as_resolved": "26%"}, "mean bond length": {"bar": "missed, with an error in a change of 2.7% among films, against a bar of 2% and 22% for predicting no change", "least_change_taken_as_resolved": "4%"}, "mean coordination number": {"bar": "missed, with an error in a change of 13% (15% among films), against a bar of 10% and 69% for predicting no change", "least_change_taken_as_resolved": "17%"}}}, "atoms_in_the_cell": {"Bi": 4, "O": 66, "Te": 30}, "density_g_per_cm3": 6.033, "youngs_modulus_gpa": 46.977, "mean_coordination": 4.176, "mean_bond_length_angstrom": 2.02, "formation_energy_ev_per_atom": -1.121, "static_dielectric_constant": 22.256, "refractive_index": 2.235, "tauc_gap_ev": 3.358, "bulk_modulus_gpa": 33.06, "shear_modulus_gpa": 18.595, "electronic_dielectric_constant": 4.692, "hse06_gap_between_levels_at_gamma_ev": 3.643, "failures": [], "structure_from_the_learned_potential": {"cubic_cell_side_angstrom": 11.467, "positions_angstrom": {"Bi": [[9.414, 7.025, 0.271], [1.055, 3.1, 5.715], [9.769, 0.59, 5.832], [6.409, 3.91, 0.369]], "O": [[3.22, 0.31, 0.8], [11.0, 7.279, 4.468], [9.47, 2.282, 10.743], [7.919, 1.497, 1.636], [8.988, 0.074, 9.564], [7.358, 8.151, 7.25], [3.563, 6.404, 4.922], [3.641, 4.63, 6.927], [5.81, 7.766, 5.063], [3.911, 6.957, 1.092], [0.788, 0.214, 10.712], [4.438, 10.047, 4.327], [0.497, 3.361, 3.364], [7.141, 5.926, 1.066], [8.435, 1.398, 4.231], [9.039, 6.542, 2.905], [5.784, 4.857, 5.06], [5.695, 0.028, 2.464], [0.855, 1.037, 4.445], [0.938, 10.529, 1.806], [6.204, 0.26, 9.292], [9.63, 3.133, 8.384], [1.362, 7.556, 0.354], [9.916, 8.987, 6.425], [4.545, 4.599, 11.056], [0.034, 9.999, 4.303], [7.975, 7.278, 10.152], [10.888, 6.496, 10.215], [4.81, 2.084, 10.798], [6.919, 4.068, 7.459], [10.532, 1.11, 2.398], [10.32, 2.769, 5.592], [2.843, 1.87, 7.203], [5.105, 10.364, 7.1], [0.317, 7.463, 7.745], [7.747, 4.154, 3.336], [9.125, 5.833, 8.169], [0.852, 8.932, 9.653], [5.606, 9.016, 9.135], [7.77, 10.304, 5.434], [6.766, 8.961, 2.811], [5.248, 4.873, 2.405], [2.084, 10.783, 6.319], [5.2, 2.349, 6.174], [0.031, 4.662, 7.075], [3.146, 3.276, 1.973], [7.34, 4.513, 10.011], [2.683, 3.619, 9.237], [3.687, 7.742, 7.189], [0.264, 1.511, 7.223], [9.931, 9.316, 10.873], [0.247, 2.981, 0.711], [2.008, 8.032, 3.474], [3.503, 8.0, 9.941], [11.291, 10.579, 7.784], [9.493, 4.745, 0.374], [4.826, 9.405, 0.577], [3.396, 1.011, 4.191], [7.693, 10.566, 0.543], [5.5, 2.429, 3.483], [1.937, 5.063, 11.399], [1.211, 5.421, 4.456], [8.206, 1.169, 7.251], [3.658, 11.003, 9.887], [11.441, 6.026, 1.934], [9.63, 9.831, 2.195]], "Te": [[4.957, 0.185, 11.168], [0.826, 1.905, 2.254], [1.17, 7.035, 9.726], [11.32, 9.099, 2.632], [10.692, 5.577, 3.603], [7.589, 10.825, 2.457], [8.226, 1.863, 9.09], [6.76, 3.333, 5.739], [2.089, 6.214, 1.479], [5.004, 8.479, 3.471], [9.683, 4.333, 6.867], [3.072, 3.366, 11.141], [6.738, 10.305, 8.1], [7.362, 6.035, 8.867], [4.826, 6.312, 6.337], [4.127, 3.802, 3.486], [1.984, 10.479, 0.011], [4.967, 7.768, 11.199], [9.612, 11.04, 11.395], [1.581, 7.18, 5.109], [10.664, 3.767, 10.768], [10.605, 8.85, 8.313], [7.145, 5.894, 2.973], [4.105, 3.068, 7.952], [5.229, 0.579, 4.299], [3.798, 9.296, 8.337], [8.247, 8.503, 5.621], [9.08, 2.435, 2.766], [1.93, 10.949, 4.408], [1.441, 0.274, 7.951]]}}, "structure_relaxed_by_dft": {"cubic_cell_side_angstrom": 11.633, "positions_angstrom": {"Bi": [[9.53, 7.072, 0.249], [0.987, 3.185, 5.714], [9.878, 0.566, 5.889], [6.469, 3.957, 0.371]], "O": [[3.262, 0.273, 0.832], [11.159, 7.384, 4.482], [9.623, 2.324, 10.854], [8.07, 1.476, 1.717], [9.115, 0.066, 9.754], [7.539, 8.337, 7.32], [3.551, 6.455, 5.054], [3.712, 4.748, 7.119], [5.813, 7.853, 5.096], [3.9, 7.044, 1.038], [0.79, 0.208, 10.992], [4.599, 10.23, 4.404], [0.498, 3.388, 3.397], [7.24, 5.963, 1.072], [8.541, 1.405, 4.301], [9.144, 6.616, 2.906], [5.867, 4.967, 5.137], [5.835, 0.025, 2.521], [0.967, 1.067, 4.398], [1.025, 10.692, 1.907], [6.266, 0.207, 9.521], [9.815, 3.093, 8.452], [1.358, 7.657, 0.356], [10.16, 9.096, 6.559], [4.581, 4.62, 11.22], [0.082, 10.206, 4.364], [8.102, 7.281, 10.269], [11.049, 6.614, 10.383], [4.811, 2.079, 10.992], [7.081, 4.116, 7.529], [10.679, 1.133, 2.523], [10.427, 2.821, 5.63], [2.826, 2.013, 7.272], [5.167, 10.561, 7.28], [0.32, 7.63, 7.952], [7.853, 4.22, 3.342], [9.264, 5.753, 8.369], [0.834, 9.083, 9.86], [5.664, 9.12, 9.235], [8.089, 10.494, 5.496], [6.864, 9.132, 2.897], [5.343, 4.905, 2.425], [2.157, 11.058, 6.372], [5.219, 2.475, 6.244], [11.594, 4.718, 7.111], [3.23, 3.308, 1.975], [7.364, 4.547, 10.139], [2.732, 3.62, 9.409], [3.777, 7.919, 7.263], [0.267, 1.522, 7.205], [10.007, 9.448, 11.067], [0.09, 3.041, 0.796], [2.045, 8.146, 3.604], [3.543, 8.142, 10.052], [11.576, 10.739, 7.875], [9.598, 4.805, 0.31], [4.925, 9.475, 0.557], [3.492, 0.984, 4.187], [7.828, 10.707, 0.615], [5.551, 2.443, 3.489], [1.958, 5.112, 11.589], [1.186, 5.503, 4.475], [8.396, 1.099, 7.406], [3.685, 11.14, 10.076], [11.586, 6.121, 1.937], [9.838, 10.023, 2.25]], "Te": [[4.966, 0.184, 11.338], [0.786, 1.93, 2.291], [1.136, 7.193, 9.887], [11.517, 9.299, 2.705], [10.824, 5.709, 3.602], [7.72, 10.998, 2.512], [8.437, 1.862, 9.204], [6.79, 3.425, 5.817], [2.084, 6.305, 1.45], [5.103, 8.665, 3.516], [9.788, 4.337, 6.966], [3.113, 3.403, 11.303], [6.772, 10.472, 8.3], [7.492, 6.045, 8.987], [4.882, 6.459, 6.388], [4.204, 3.831, 3.475], [1.999, 10.642, 0.056], [4.977, 7.852, 11.335], [9.714, 11.167, 11.582], [1.584, 7.231, 5.173], [10.814, 3.805, 10.954], [10.819, 9.072, 8.455], [7.258, 5.945, 2.979], [4.123, 3.148, 8.056], [5.323, 0.608, 4.321], [3.856, 9.418, 8.46], [8.488, 8.679, 5.75], [9.207, 2.435, 2.857], [2.002, 11.128, 4.45], [1.494, 0.373, 7.962]]}}, "run_times": ["melt and quench on the learned potential PET-MAD-S 1.6 (with VASP's single points, to correct its pressure), 6 runs (98 to 103 atoms): 9,676 to 9,956 s each on 4 vCPUs (AMD EPYC).", "r²SCAN+rVV10 relaxation in VASP, 6 runs (98 to 103 atoms): 822 to 3,404 s each on 16 vCPUs (AMD EPYC).", "r²SCAN response to a field in VASP, 4 runs (98 to 100 atoms): 1,854 to 2,362 s each on 16 vCPUs (AMD EPYC).", "r²SCAN response to a field in VASP (again, by damped steps, as the Born charges had missed their sum rule) (100 atoms): 1,324 s on 16 vCPUs (Intel Xeon).", "r²SCAN+rVV10 force constants in VASP, 4 runs (98 to 100 atoms): 715 to 1,127 s each on 16 vCPUs (AMD EPYC).", "r²SCAN+rVV10 elastic constants in VASP, 6 runs (98 to 103 atoms): 1,045 to 1,799 s each on 16 vCPUs (AMD EPYC, Intel Xeon).", "HSE06 levels in VASP, 4 runs (98 to 100 atoms): 269 to 386 s each on 16 vCPUs (AMD EPYC).", "r²SCAN optical spectrum in VASP, 4 runs (98 to 100 atoms): 501 to 1,006 s each on 16 vCPUs (AMD EPYC)."]}